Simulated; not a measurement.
{"formula": "MgZnO2", "space_group": "P3m1", "property": "Raman spectrum", "method": {"name": "harmonic modes at Γ, from force constants, Born charges and Raman tensors by perturbation theory in r²SCAN, with Placzek's formula for a powder's areas at 532 nm and 300 K, off resonance", "program": "The DFT code, with our own scripts for the modes, their symmetries and their areas", "known_error": "In our tests on 40 insulators, half of 110 measured Raman lines were met within 1.4%, and nine in ten within 7%; the line of largest area was the one that is measured strongest in 8 of 10 crystals (whose spectra we took from memory), and no efficiency was set against a measured one."}, "notes": ["Strongest means of largest area. Widths aren't calculated, and a narrow line may stand taller.", "Only a few kinds of bond are examined in naming a mode's motion, so it may also stretch others.", "The remaining notes are on the crystal's structure and ground state.", "The gap of an oxide of Zn, Cd, In or tetravalent Sn in r²SCAN is often half the real one."], "caution": "Some of these results are doubtful; see the notes after them.", "structure": {"cell": {"a": 3.261, "c": 5.128}, "sites": [["Mg", "1a", 0, 0, 0], ["Zn", "1b", "1/3", "2/3", 0.4939], ["O", "1a", 0, 0, 0.6131], ["O", "1b", "1/3", "2/3", 0.1078]], "relaxed_in": "r²SCAN", "starting_structure": "a calculated one from the Materials Project"}, "values": {"lines_allowed_by_symmetry": 6, "strongest_line_cm-1": 135, "strongest_line_percent_of_area": 31, "strongest_line_efficiency_1e-9_per_cm_per_sr": 17, "total_efficiency_1e-9_per_cm_per_sr": 53, "lines": [{"frequency_cm-1": 135, "symmetry": "E", "area_percent_of_strongest": 100, "kinetic_energy_and_motion": "Mg 41%, Zn 31%, O 28%"}, {"frequency_cm-1": 323, "symmetry": "A1", "area_percent_of_strongest": 64, "kinetic_energy_and_motion": "Zn 46%, O 29%, Mg 26%"}, {"frequency_cm-1": 405, "symmetry": "E", "area_percent_of_strongest": 51, "kinetic_energy_and_motion": "O 84%, Zn 15%; stretches Zn–O"}, {"frequency_cm-1": 451, "symmetry": "A1", "area_percent_of_strongest": 15, "kinetic_energy_and_motion": "Mg 53%, O 47%; stretches Mg–O"}, {"frequency_cm-1": 541, "symmetry": "A1", "area_percent_of_strongest": 37, "kinetic_energy_and_motion": "O 99%; stretches Zn–O and Mg–O"}, {"frequency_cm-1": 541, "symmetry": "E", "area_percent_of_strongest": 51, "kinetic_energy_and_motion": "O 62%, Mg 38%; stretches Mg–O"}], "optical_modes_by_where_symmetry_allows_them": {"Raman and infrared": "3A1 + 3E"}, "mean_electronic_permittivity": 3.44}, "ground_state": {"method": "r²SCAN", "program": "dft", "energy_above_hull_meV_per_atom": 53, "magnetic_order": "none"}, "notes_on_the_results": {"notes": ["For the three strongest lines, the sites with at least 15% of the kinetic energy are: Mg (41%), Zn (31%) and O2 (25%) in the E line at 135 cm⁻¹; Zn (46%), Mg (26%) and O1 (20%) in the A1 line at 323 cm⁻¹; O1 (84%) and Zn (15%) in the E line at 405 cm⁻¹. An element's sites are numbered in the structure's order.", "With a least direct gap of only 2.31 eV in r²SCAN, the Raman strengths are rough, and in our test a gap of 1.2 eV gave ZnO the wrong strongest line. They grow fast as a gap narrows, so any error in the gap shows in them, and a laser of 2.33 eV that is near the real gap, or above it, gives other strengths, by resonance.", "Polar modes are given at their transverse frequencies, with only the Raman area that is scattered within about 15 cm⁻¹ of those. Their longitudinal and oblique waves scatter at other frequencies, up to 666 cm⁻¹, and are left out of the lines, the total and the shares.", "A separate calculation of its harmonic spectrum, by frozen waves, found no imaginary mode at its own wavevectors."]}, "run_times": {"this_property": ["r²SCAN DFPT Γ-point phonons, permittivity and Born charges with their ground state (4 atoms, 384 k-points, further k-points of its own for the field's response): 30 s on 4 vCPUs (Intel Xeon Platinum 8488C).", "r²SCAN DFPT Raman tensors and χ⁽²⁾ with their ground state (4 atoms, 245 k-points, 486-point k-mesh for the density and further k-points of its own for the field's response): 32 s on 16 vCPUs (AMD EPYC).", "Together these used 11 vCPU-minutes."]}}